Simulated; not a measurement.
{"formula": "Y2W4Ni3C3", "space_group": "C2/c", "property": "orbital make-up of the electronic states", "method": {"name": "r²SCAN, with Löwdin's projections of the states", "program": "our DFT code", "known_error": "In our tests on 61 crystals, our DFT code and VASP agreed within 0.05 eV on a centre and 1 point on a share nine times in ten, but another choice of orbitals often changes a share by 10 to 60% of itself, and typically moves a centre by 0.1 eV, or by 0.3 for an early metal's d and 0.7 for a metal's p."}, "notes": ["Our DFT code projects the states on free atoms' orbitals, made orthogonal by Löwdin's method, and our own script averages over energy, so counts and shares are approximate.", "A shell's centre is the mean energy of the middle 80% of its filled states, over all its element's atoms, and its marks are the means around their 10% and 90% points. Its count includes its share of the bonds, so a formally empty shell has one too.", "Energies are from the Fermi level, and states are counted down to −12 eV, or −17 for Y 4d, W 5d and C 2p. A shell may have gaps between its marks, so its centre is a mean and needn't be a level. Weight in a distant band can pull a mark far out, and the centre too.", "Densities of states are of both spins, and are converged to about 5%, except beside narrow peaks and in dips. Those at the Fermi level are averaged over about 0.1 eV, so beside a steep edge they take in its tail.", "The rest of the states lies in shells that aren't named, such as most elements' outer s, or in no orbital, as between the atoms. Most metals' empty p shells aren't projected on, so their neighbours' counts and shares take in part of that weight.", "The d shell of Y is wide enough to take in part of the neighbours' states, so its weight in the filled states and at the Fermi level can be too high.", "These states are calculated without spin–orbit coupling, which would split W 5d."], "caution": "The crystal's structure or ground state is in some doubt; see the notes after the results.", "structure": {"cell": {"a": 9.312, "b": 5.362, "c": 13.488, "beta": 103.54}, "sites": [["Y", "8f", 0.0384, 0.0825, 0.8717], ["W", "8f", 0.1102, 0.4015, 0.0844], ["W", "8f", 0.2294, 0.4218, 0.4157], ["Ni", "4e", 0, 0.4183, 0.25], ["Ni", "8f", 0.2489, 0.1628, 0.2528], ["C", "4c", 0.25, 0.25, 0], ["C", "8f", 0.0862, 0.2585, 0.4999]], "relaxed_in": "r²SCAN", "starting_structure": "a calculated one from the Open Quantum Materials Database"}, "values": {"filled_shells": {"Y 4d": {"electrons_per_atom": 2.2, "centre_eV": -3.04, "lower_mark_eV": -8.1, "upper_mark_eV": -0.6}, "W 5d": {"electrons_per_atom": 4.8, "centre_eV": -3.59, "lower_mark_eV": -7.9, "upper_mark_eV": -0.6}, "Ni 3d": {"electrons_per_atom": 8.7, "centre_eV": -2.09, "lower_mark_eV": -3.2, "upper_mark_eV": -0.9}, "C 2p": {"electrons_per_atom": 3.2, "centre_eV": -5.08, "lower_mark_eV": -6.9, "upper_mark_eV": -2.4}}, "states_at_the_fermi_level_per_eV_per_atom": 0.58, "mean_states_per_eV_per_atom_in_ranges_from_the_fermi_level": {"−1.5 to 0 eV": 0.73, "−0.3 to 0 eV": 0.64, "0 to 0.3 eV": 0.6, "0 to 1.5 eV": 0.56}, "shares_at_the_fermi_level_percent": {"W 5d": 41, "Ni 3d": 30, "Y 4d": 11, "C 2p": 5, "the rest": 13}, "states_at_the_fermi_level_per_eV_per_atom_of_its_element": {"Y 4d": 0.39, "W 5d": 0.72, "Ni 3d": 0.69, "C 2p": 0.12}}, "ground_state": {"method": "r²SCAN", "program": "our DFT code", "energy_above_hull_meV_per_atom": 88, "magnetic_order": "ferromagnetic", "kind_of_order_is_decided_in_this_method": false}, "notes_on_the_results": {"notes": ["Within 1.5 eV of the Fermi level the density of states, per eV and atom and averaged over about 0.1 eV, is highest (1.08) at the lower end of that range. Within 1.5 eV of the Fermi level it is lowest (0.51) at +1.05 eV.", "The remaining notes are on the crystal's structure and ground state.", "The magnetic order is undecided, since the lowest states are too close to rank with confidence. DFT often gives a metal weak moments that the real one lacks, so this one's may not be real."]}, "run_times": {"this_property": ["Our DFT code, r²SCAN single point with density of states (24 atoms, 8×8×8 k-mesh, 15×15×15 k-mesh for the density of states, spin-polarised): 25 min on 16 vCPUs (Intel Xeon)."]}}